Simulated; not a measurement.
{"formula": "FeB4", "space_group": "Pnnm", "property": "surface energy and work function", "of": {"face": "(1 0 0)", "termination": "half a plane of Fe, with B at 0.73 Å beneath it as cut"}, "method": {"name": "r²SCAN on a slab", "program": "dft", "known_error": "In our r²SCAN tests on four faces of Fe and Ni, work functions were 0.25 to 1.0 eV too low, and Fe's mean surface energy matched measurement; other magnets' are untested."}, "notes": ["The slab was started in the crystal's magnetic order, and no other was tried at the face.", "The surface stress is rough: in our test on one face of a metal, it went from 0.8 to 1.9 N/m with the mesh and the thickness.", "The cut leaves half of one plane on each side, and a face that ends in a whole plane can have very different values.", "The cut breaks 38.1 Fe–B (1.99 to 2.24 Å) and 19.1 B–B (1.88 to 1.98 Å) bonds per nm², for the two new faces together.", "The slab is bare and stoichiometric. A learned potential (PET-OMat) chose its cut and starting positions, from which r²SCAN relaxed it. A reconstruction may have been missed, and no other thickness was tried.", "The remaining notes are on the crystal's structure and ground state.", "The measured crystal that matches it was made under high pressure, and may be only metastable at normal pressure.", "r²SCAN puts the magnetic metals Cr, Fe and Co too low in energy beside many of their compounds, so one that has been made can seem unstable, most of all where that element is among its competing phases."], "caution": "The crystal's structure or ground state is in some doubt; see the notes after the results.", "values": {"surface_energy_J_per_m2": 2.22, "work_function_eV": 5.09, "tensile_surface_stress_averaged_over_directions_N_per_m": 2.9, "outer_atoms_move_out_from_slab_middle_A": {"Fe": -0.17}}, "structure": {"cell": {"a": 4.515, "b": 5.251, "c": 2.997}, "sites": [["Fe", "2a", 0, 0, 0], ["B", "4g", 0.1618, 0.3731, 0], ["B", "4g", 0.2478, 0.6874, 0]], "relaxed_in": "r²SCAN", "starting_structure": "a measured one from the Crystallography Open Database", "slab": {"atoms": 60, "thickness_A": 13.5, "surface_cell": {"a": 3.0, "b": 10.5, "gamma": 90.0}}}, "ground_state": {"method": "r²SCAN", "program": "dft", "energy_above_hull_meV_per_atom": 14, "magnetic_order": "ferromagnetic", "kind_of_order_is_decided_in_this_method": false}, "notes_on_the_results": {"notes": ["Another cut of this face gives 2.36 J/m², as the mean of its two sides.", "Another cut of this face gives 2.3 J/m².", "The remaining notes are on the crystal's structure and ground state.", "The magnetic order is undecided, since the lowest states are too close to rank with confidence. DFT often gives a metal weak moments that the real one lacks, so this one's may not be real."]}, "run_times": {"this_property": ["The learned potential PET-OMat, first guess at the structure, which DFT may not use (10 atoms): 6 s on 4 vCPUs (AMD EPYC).", "The learned potential PET-OMat, screening and relaxations of candidate slabs, 3 runs (at most 96 atoms): from 63 s (1 face) to 3.2 min (13 faces) on 16 vCPUs (AMD EPYC), summing to 5.3 min.", "r²SCAN relaxation in a fixed cell, 8 runs (spin-polarised, cell with vacuum): from 3.3 min (40 atoms, 52 k-points, 7 steps) to 17 min (60 atoms, 52 k-points, 6 steps) on 16 vCPUs, summing to 75 min.", "r²SCAN single point, 15 runs: from 14 s (10 atoms, 2,860 k-points) to 9.5 min (50 atoms, 110 k-points, spin-polarised, cell with vacuum) on 16 vCPUs, summing to 46 min.", "r²SCAN relaxation in a fixed cell, with its SCF unconverged (20 atoms, 104 k-points, spin-polarised, cell with vacuum): 3.4 min on 16 vCPUs (Intel Xeon).", "Together these used 35 vCPU-hours.", "These runs were for 7 cuts of its faces together."]}}